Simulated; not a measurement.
{"formula": "C8H9N3O3", "space_group": "P2_1", "property": "band gap", "method": {"name": "HSE06, without phonons or spin–orbit coupling, but for the values that name the coupling", "program": "dft", "known_error": ""}, "notes": ["Coordinates of k are in the reciprocal axes of the conventional cell."], "structure": {"cell": {"a": 6.463, "b": 4.968, "c": 12.904, "beta": 94.6}, "sites": [["C", "2a", 0.004, 0.0137, 0.3792], ["C", "2a", 0.035, 0.8379, 0.2982], ["C", "2a", 0.0637, 0.9684, 0.8255], ["C", "2a", 0.1118, 0.1445, 0.7358], ["C", "2a", 0.1766, 0.5, 0.5694], ["C", "2a", 0.1869, 0.0459, 0.9259], ["C", "2a", 0.2923, 0.1356, 0.6816], ["C", "2a", 0.3249, 0.3091, 0.5997], ["H", "2a", 0.1002, 0.4988, 0.1615], ["H", "2a", 0.1216, 0.163, 0.4009], ["H", "2a", 0.0879, 0.7557, 0.8097], ["H", "2a", 0.1754, 0.8518, 0.2577], ["H", "2a", 0.2012, 0.6351, 0.5056], ["H", "2a", 0.2102, 0.6482, 0.9698], ["H", "2a", 0.3094, 0.0839, 0.1067], ["H", "2a", 0.4663, 0.2919, 0.5607], ["H", "2a", 0.4911, 0.8694, 0.0866], ["O", "2a", 0.226, 0.2848, 0.9491], ["O", "2a", 0.4097, 0.408, 0.3539], ["O", "2a", 0.4521, 0.811, 0.7883], ["N", "2a", 0.2411, 0.8433, 0.9895], ["N", "2a", 0.3341, 0.8866, 0.0904], ["N", "2a", 0.4557, 0.9388, 0.7073]], "relaxed_in": "r²SCAN+rVV10", "starting_structure": "a measured one from the Crystallography Open Database"}, "values": {"band_gap_eV": 2.65, "gap_type": "direct", "valence_top_at": "zone-boundary point k = (0.5, 0, −0.5)", "conduction_bottom_at": "zone-boundary point k = (0.5, 0, −0.5)", "least_direct_gap_eV": 2.65, "band_gap_with_spin_orbit_eV": 2.65}, "ground_state": {"method": "r²SCAN+rVV10", "program": "dft", "energy_above_hull_meV_per_atom": 366, "band_gap_eV": 1.6, "magnetic_order": "none"}, "notes_on_the_results": {"notes": ["The valence bands are as high at the zone-boundary point k = (0.5, 0, 0), to within 0.01 eV.", "Spin–orbit coupling doesn't change the gap in r²SCAN on this structure, and so is taken not to change HSE06's.", "The remaining notes are on the crystal's structure and ground state.", "Its volume ends 6% smaller than in the measured structure from which it began. The calculation leaves out thermal and zero-point expansion."]}, "run_times": {"this_property": ["HSE06 single point with band energies (46 atoms, 30 k-points, bands at 6 k-points): 35 s on 16 vCPUs (AMD EPYC).", "r²SCAN single point (46 atoms, 24 k-points): 20 s on 4 vCPUs (AMD EPYC).", "r²SCAN single point (46 atoms, 96 k-points): 15 s on 16 vCPUs (AMD EPYC).", "r²SCAN single point with band energies, 2 runs (46 atoms, 24 k-points): 11 s (bands at 11 k-points) and 23 s (bands at 72 k-points) on 16 vCPUs (AMD EPYC).", "r²SCAN+SOC single point with band energies (46 atoms, 24 k-points, with a search for the band edges over many further k-points): 88 s on 16 vCPUs (AMD EPYC).", "Together these used 47 vCPU-minutes.", "Of these, the runs added for a study of the band edges with spin–orbit coupling (methods run: r²SCAN, r²SCAN+SOC) used 38 vCPU-minutes.", "A calculation may also rest on runs that weren't added for it."]}}